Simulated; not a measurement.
{"formula": "HoCoIn5", "space_group": "P4/mmm", "property": "orbital make-up of the electronic states", "method": {"name": "r²SCAN, with Löwdin's projections of the states", "program": "our DFT code", "known_error": "In our tests on 61 crystals, our DFT code and VASP agreed within 0.05 eV on a centre and 1 point on a share nine times in ten, but another choice of orbitals often changes a share by 10 to 60% of itself, and typically moves a centre by 0.1 eV, or by 0.3 for an early metal's d and 0.7 for a metal's p."}, "notes": ["Our DFT code projects the states on free atoms' orbitals, made orthogonal by Löwdin's method, and our own script averages over energy, so counts and shares are approximate.", "A shell's centre is the mean energy of the middle 80% of its filled states, over all its element's atoms, and its marks are the means around their 10% and 90% points. Its count includes its share of the bonds, so a formally empty shell has one too.", "Energies are from the Fermi level, and states are counted down to −12 eV, or −17 for Ho 5d, In 5s and In 5p. A shell may have gaps between its marks, so its centre is a mean and needn't be a level. Weight in a distant band can pull a mark far out, and the centre too.", "Densities of states are of both spins, and are converged to about 5%, except beside narrow peaks and in dips. Those at the Fermi level are averaged over about 0.1 eV, so beside a steep edge they take in its tail.", "The rest of the states lies in shells that aren't named, such as most elements' outer s, or in no orbital, as between the atoms. Most metals' empty p shells aren't projected on, so their neighbours' counts and shares take in part of that weight.", "The d shell of Ho is wide enough to take in part of the neighbours' states, so its weight in the filled states and at the Fermi level can be too high.", "These states are calculated without spin–orbit coupling, which would split In 5p.", "The remaining notes are on the crystal's structure and ground state.", "Ho is calculated as trivalent, with its 4f electrons held in the core, so their moment and levels are left out. Its PAW file is pslibrary's, regenerated with an added f projector that was set by agreement with VASP."], "structure": {"cell": {"a": 4.533, "c": 7.42}, "sites": [["Ho", "1a", 0, 0, 0], ["Co", "1b", 0, 0, 0.5], ["In", "1c", 0.5, 0.5, 0], ["In", "4i", 0, 0.5, 0.3067]], "relaxed_in": "r²SCAN", "starting_structure": "a measured one from the Crystallography Open Database"}, "values": {"filled_shells": {"Ho 5d": {"electrons_per_atom": 2.5, "centre_eV": -2.52, "lower_mark_eV": -6.3, "upper_mark_eV": -0.6}, "Co 3d": {"electrons_per_atom": 8.0, "centre_eV": -1.36, "lower_mark_eV": -2.6, "upper_mark_eV": -0.6}, "In 5s": {"electrons_per_atom": 1.1, "centre_eV": -5.92, "lower_mark_eV": -9.0, "upper_mark_eV": -2.5}, "In 5p": {"electrons_per_atom": 2.0, "centre_eV": -3.47, "lower_mark_eV": -7.7, "upper_mark_eV": -0.9}}, "states_at_the_fermi_level_per_eV_per_atom": 0.31, "mean_states_per_eV_per_atom_in_ranges_from_the_fermi_level": {"−1.5 to 0 eV": 0.76, "−0.3 to 0 eV": 0.34, "0 to 0.3 eV": 0.33, "0 to 1.5 eV": 0.43}, "shares_at_the_fermi_level_percent": {"In 5p": 41, "Co 3d": 31, "Ho 5d": 17, "In 5s": 8, "the rest": 3}, "states_at_the_fermi_level_per_eV_per_atom_of_its_element": {"Ho 5d": 0.36, "Co 3d": 0.68, "In 5s": 0.034, "In 5p": 0.18}}, "ground_state": {"method": "r²SCAN", "program": "our DFT code", "energy_above_hull_meV_per_atom": 0, "magnetic_order_without_4f_moments": "none"}, "notes_on_the_results": {"notes": ["Within 1.5 eV of the Fermi level the density of states, per eV and atom and averaged over about 0.1 eV, is highest (1.78) at −1.10 eV. It stays above half of that from −1.28 to −0.93 eV. Within 1.5 eV of the Fermi level it is lowest (0.31) at the Fermi level."]}, "run_times": {"this_property": ["Our DFT code, r²SCAN single point with density of states (7 atoms, 320 k-points, 2,025-point k-mesh for the density of states): 33 s on 4 vCPUs (AMD EPYC)."]}}